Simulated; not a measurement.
{"formula": "Re3P4", "space_group": "C2/m", "property": "optical response and colour of a metal", "method": {"name": "r²SCAN", "program": "dft", "known_error": "In our tests on 21 metals, its reflectance near 633 nm missed the measured one by 4 percentage points in the median, but by 19 to 28 in copper, TiN and AuAl₂, and in an earlier test by 38 in VN."}, "notes": ["The spectrum is that of independent particles, without local fields or spin–orbit coupling. The free electrons' damping isn't calculated, but taken as 0.1 eV. The transitions between bands are smeared by 0.1 eV, and their lifetimes, which would smooth peaks and dips, are left out.", "A reflectance is a flat surface's at normal incidence, and the colour is that of its mirror reflection in daylight. They and ε are means over polarisations. The film is free-standing and has that mean ε, and the sunlight is AM1.5G. The sphere is far smaller than the wavelength, and a value for a range is a mean over photon energy.", "The lowest plasmon is taken as the first energy at which ε₁ rises through zero with an ε₂ under 2, or under 5 if that zero is sharp. The strongest peak of energy loss can lie far higher. Over 8 eV ε₁ often grazes zero, so the plasmon can be many eV wide, and another zero could have counted. Its energy hasn't been tested against measurement."], "values": {"unscreened_plasma_energy_of_free_electrons_eV": 3.44, "least_unscreened_plasma_energy_over_polarisations_eV": 2.38, "polarisation_of_plasmon_and_onset": "in the direction in which the crystal conducts best", "lowest_plasmon_eV": 23.12, "interband_onset_eV": null, "reflectance_percent": {"450 nm": 43, "550 nm": 44, "633 nm": 45, "650 nm": 45}, "permittivity_at_633_nm": {"ε1": 13, "ε2": 15}, "interband_ε2": {"0.5 eV": 30, "0.75 eV": 17, "1 eV": 13, "1.25 eV": 12, "1.5 eV": 13, "2 eV": 15, "3 eV": 13, "5 eV": 15}, "colour_CIELAB": {"L*": 72, "a*": 0, "b*": 1, "C*": 1}, "sunlight_absorbed_by_an_opaque_piece_percent": 54, "daylight_through_a_10_nm_film_percent": 28, "width_of_hyperbolic_range_eV": 0.0, "absorption_of_a_small_sphere_in_water_um2_per_um3": {"400 to 700 nm": 9.1, "700 to 1350 nm": 4.9}, "mean_interband_ε2_from_800_to_2500_nm": 16}, "structure": {"cell": {"a": 12.188, "b": 3.031, "c": 6.039, "beta": 113.85}, "sites": [["Re", "2a", 0, 0, 0], ["Re", "4i", 0.2637, 0, 0.3189], ["P", "4i", 0.086, 0, 0.4363], ["P", "4i", 0.3512, 0, 0.0235]], "relaxed_in": "r²SCAN", "starting_structure": "a calculated one from the Materials Project"}, "ground_state": {"method": "r²SCAN", "program": "dft", "energy_above_hull_meV_per_atom": 0, "magnetic_order": "none"}, "notes_on_the_results": {"notes": ["The DFT code found the electrons' ground state again for the spectrum, with its own PAW datasets, at the structure that an earlier build had relaxed. The spectrum's ε₁ includes, at each photon energy, the part from the empty bands above those that are summed, and from the atoms' cores where their datasets allow that.", "The free electrons' plasma energy is 3.44 eV (4.7 along c, 2.7 perpendicular to the bc plane and 2.4 along b). The plasmon is given for light polarised in the direction in which the crystal conducts best. That polarisation's ε₁ first rises through zero at 1.22 eV, but with an ε₂ of 17 that is too damped to count as a plasmon. The lowest zero that is sharp, or has little loss, is the plasmon at 23.12 eV.", "Up to 8 eV, the mean ε₂ of the transitions between bands has a local peak of 17 at 5.8 eV. For light polarised in the direction in which the crystal conducts best, the ε₂ of the transitions between bands is already over 1 at 0.3 eV, the lowest energy that is looked at, so no onset is given. A clear window, in which it stays under 1 just above the plasmon, is looked for only where the plasmon lies under 5 eV.", "At 633 nm, depending on the polarisation, the reflectance runs from 41 to 48%, a contrast of 7 points.", "The absorption of a small sphere of it in water has no strong, clear peak between 0.5 and 5 eV, but rises to 26 μm² per μm³ by 5 eV. The sphere's plasmon needs ε₁ near −3.5 and a small ε₂.", "From 0.66 eV to 1.22 eV, ε₁ is negative for one polarisation and positive for another, and that is the widest of several such stretches. But to count as hyperbolic it has to be larger in size than ε₂ in both, and no such range is 0.05 eV wide. Within that stretch it comes nearest at 0.87 eV, where ε is −13 + 21i at 3° from c and 5.9 + 9.1i along b."]}, "run_times": {"this_property": ["r²SCAN single point with independent-particle optics (7 atoms, 588 k-points, 48 empty bands, k·p interpolation between the k-points): 21 s on 16 vCPUs (Intel Xeon)."]}}